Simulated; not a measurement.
{"material": "Al0.75Sc0.25N with Ca on 2.08% of the cation sites and O on 2.08% of the anion sites, stress-free", "wanted": "its permittivity, stiffness and piezoelectric constants", "series": ["Wurtzites with 1 Ca on cation sites and 1 O on anion sites, in a cell of 48 formula units, stress-free: the host changes", "Al0.75Sc0.25N with 1 X on cation sites and 1 O on anion sites, in a cell of 48 formula units, stress-free: the element X changes", "Al0.75Sc0.25N with n Ca on cation sites and n O on anion sites, in a cell of 48 formula units, stress-free: the number n changes"], "method": "Plane-wave PAW DFT in our DFT code, at 0 K, in a neutral periodic cell of 48 formula units, Al35Sc12CaN47O, with a smooth cutoff centred at 570 eV (510 in HSE06). Structures were searched with the learned potential PET-MAD, and relaxed on the forces of r²SCAN+rVV10. The cations are in one fixed quasi-random arrangement. Vacancies and guest anions are on the lowest sites that a search of the stress-free phase found. The cell's a and c are relaxed, and it keeps its hexagonal shape. Values in r²SCAN, PBEsol, LDA and HSE06 are each relaxed again in that functional, on its own lattice. Gaps are between the last filled and the first empty level on four k-points that include Γ, after a search for lower electronic states. Optical permittivities and Born charges are by perturbation theory, on k-points that our DFT code refines. The ions' harmonic response, the stiffness and the Berry phases are by finite differences on the k-point (¼, ¼, ¼), and in HSE06 on those four points.", "definitions": "Permittivities are relative and at fixed strain, stiffnesses are at fixed field, and piezoelectric constants are the proper ones. All are those of one domain, with no part from moving walls, hopping defects or a change of phase. Axis 3 is c, from a cation to the anion that it bonds along c, and the tensors are averaged about it. d33f = e33/C33 and e31f = e31 − e33·C13/C33 are a clamped film's, kt² = e33²/(e33² + ε₀·ε33·C33), and the sound speed is the longitudinal one at open circuit. The effective polar frequency is that at which one vibration with all the Born charges' strength would give the ions' part of the permittivity. The shifts are means along axis 3, for a field or a strain along it, and linearity is tested only there. Coordinations are Hoppe's effective ones.", "known_errors": ["Mean errors of r²SCAN+rVV10 against measurements at room temperature, with marks that were set beforehand: undoped wurtzites' stiffness, 5% on 15 values (mark 10%); undoped wurtzites' piezoelectric constants, 17% on 6 values (mark 20%); undoped wurtzites' static permittivity, 8% on 5 values (mark 15%); AlScN's stiffness, 5% on 14 values (mark 10%) and 8% on 6 changes with doping (mark 50%); AlScN's piezoelectric constants e, 10% on 11 values (mark 20%) and 22% on 2 changes with doping (mark 50%); AlScN's piezoelectric constants d, 13% on 7 values (mark 30%); d33 in wurtzite alloys other than AlScN, 57% on 4 values (mark 30%), which misses; their gain in d33, 37% on 6 changes with doping (mark 50%); AlN alloys' coupling, 36% on 7 values (mark 30%) and 65% on 2 changes with doping (mark 50%), which misses; AlN alloys' sound speed, 6% on 5 values (mark 7%) and 20% on 3 changes with doping (mark 50%); AlN alloys' static permittivity, 19% on 8 values (mark 20%); wurtzites' optical permittivity, 12% on 11 values (mark 10%) and 37% on 5 changes with doping (mark 50%), which misses.", "For AlN and its alloys alone, the sizes were off by these amounts: static permittivity −35 to +15% (9 values); constants e −13 to +24% (14 values); constants d −22 to +28% (9 values); coupling −4 to +94% (7 values); stiffness −16 to +14% (19 values); optical permittivity −6 to −3% (3 values).", "Most alloys' measured values are films' or resonators', and laboratories differ by up to about half, so that error may not all be the method's. Strained films, GaN's piezoelectric constants and hosts other than AlN, GaN and ZnO weren't checked against measurements.", "Against denser k-meshes, in three alloys, the semilocal permittivities, stiffnesses and e33 moved by 0.2% at most, and the shears' e by under 2%.", "In 8 polar cells VASP, along our DFT code's patterns of shifts, differed on average by 12.6% in the ions' part of ε33, 1.2% in e33 and 0.3% in C33.", "In 12 nitride alloys, the standard deviation between two or three quasi-random arrangements was 0 to 8% in e33, 1 to 12% in d33f and 0 to 5% in ε33."], "phases": {"wurtzite": {"static_permittivity_33": {"r²SCAN+rVV10": 12.23, "r²SCAN": 12.25, "PBEsol": 13.09, "LDA": 12.87, "HSE06": 12.13}, "static_permittivity_11": {"r²SCAN+rVV10": 9.13, "r²SCAN": 9.16, "PBEsol": 9.67, "LDA": 9.48, "HSE06": 8.97}, "optical_permittivity_33": {"r²SCAN+rVV10": 4.98, "r²SCAN": 4.96, "PBEsol": 5.45, "LDA": 5.39, "HSE06": 4.77}, "optical_permittivity_11": {"r²SCAN+rVV10": 4.8, "r²SCAN": 4.78, "PBEsol": 5.22, "LDA": 5.16, "HSE06": 4.6}, "e33_C_per_m2": {"r²SCAN+rVV10": 2.3, "r²SCAN": 2.23, "PBEsol": 2.41, "LDA": 2.54, "HSE06": 2.31}, "e31_C_per_m2": {"r²SCAN+rVV10": -0.73, "r²SCAN": -0.7, "PBEsol": -0.75, "LDA": -0.78, "HSE06": -0.72}, "e15_C_per_m2": {"r²SCAN+rVV10": -0.3, "r²SCAN": -0.28, "PBEsol": -0.31, "LDA": -0.32, "HSE06": -0.29}, "d33_pm_per_V": {"r²SCAN+rVV10": 15.9, "r²SCAN": 15.0, "PBEsol": 19.7, "LDA": 20.6, "HSE06": 16.2}, "d31_pm_per_V": {"r²SCAN+rVV10": -5.9, "r²SCAN": -5.6, "PBEsol": -7.3, "LDA": -7.6, "HSE06": -6.0}, "d15_pm_per_V": {"r²SCAN+rVV10": -2.9, "r²SCAN": -2.8, "PBEsol": -3.3, "LDA": -3.3, "HSE06": -2.8}, "d33f_pm_per_V": {"r²SCAN+rVV10": 9.53, "r²SCAN": 9.18, "PBEsol": 11.12, "LDA": 11.37, "HSE06": 9.68}, "e31f_C_per_m2": {"r²SCAN+rVV10": -1.96, "r²SCAN": -1.86, "PBEsol": -2.16, "LDA": -2.32, "HSE06": -1.97}, "thickness_coupling_kt2_percent": {"r²SCAN+rVV10": 16.8, "r²SCAN": 15.8, "PBEsol": 18.8, "LDA": 20.2, "HSE06": 17.2}, "C33_GPa": {"r²SCAN+rVV10": 241, "r²SCAN": 242, "PBEsol": 217, "LDA": 223, "HSE06": 239}, "C11_GPa": {"r²SCAN+rVV10": 320, "r²SCAN": 319, "PBEsol": 301, "LDA": 315, "HSE06": 322}, "C12_GPa": {"r²SCAN+rVV10": 148, "r²SCAN": 144, "PBEsol": 144, "LDA": 154, "HSE06": 146}, "C13_GPa": {"r²SCAN+rVV10": 129, "r²SCAN": 126, "PBEsol": 127, "LDA": 136, "HSE06": 129}, "C44_GPa": {"r²SCAN+rVV10": 102, "r²SCAN": 102, "PBEsol": 94, "LDA": 99, "HSE06": 103}, "sound_speed_along_c_km_per_s": {"r²SCAN+rVV10": 9.29, "r²SCAN": 9.29, "PBEsol": 8.93, "LDA": 9.02, "HSE06": 9.28}, "gap_eV": {"r²SCAN+rVV10": 3.62, "r²SCAN": 3.64, "PBEsol": 3.18, "LDA": 3.14, "HSE06": 4.6}, "lattice_constants_A": {"r²SCAN+rVV10": [3.231, 5.012], "r²SCAN": [3.234, 5.025], "PBEsol": [3.237, 5.003], "LDA": [3.213, 4.953], "HSE06": [3.232, 5.011]}, "what_explains_them_in_r²SCAN+rVV10": {"c_over_a": 1.551, "mean_u": 0.3915, "least_and_most_buckling_of_a_column_A": [0.33, 0.64], "volume_per_cation_site_A3": 22.65, "density_g_per_cm3": 3.357, "by_element": {"Al": {"coordination": 4.0, "bond_A": 1.902, "bader_charge_e": 2.49, "born_charge_11_33_e": [2.61, 2.72], "shift_against_N_pm_per_MV_per_cm": 0.26, "shift_against_N_pm_per_percent_of_strain": 1.02}, "Sc": {"coordination": 4.0, "bond_A": 2.073, "bader_charge_e": 1.89, "born_charge_11_33_e": [3.0, 3.24], "shift_against_N_pm_per_MV_per_cm": 0.47, "shift_against_N_pm_per_percent_of_strain": 2.36}, "Ca": {"coordination": 4.0, "bond_A": 2.224, "bader_charge_e": 1.44, "born_charge_11_33_e": [2.26, 2.3], "shift_against_N_pm_per_MV_per_cm": 0.28, "shift_against_N_pm_per_percent_of_strain": 2.04}, "N": {"coordination": 3.8, "bond_A": 1.932, "bader_charge_e": -2.34, "born_charge_11_33_e": [-2.71, -2.85]}, "O": {"coordination": 3.2, "bond_A": 1.962, "bader_charge_e": -1.54, "born_charge_11_33_e": [-2.23, -2.62], "shift_against_N_pm_per_MV_per_cm": 0.21, "shift_against_N_pm_per_percent_of_strain": 1.41}}, "largest_shear_stress_that_the_held_shape_leaves_GPa": 0.5, "vacancies'_and_guest_anions'_sites": [{"what": "O", "bonded_sites": ["Al", "Ca", "Sc", "Sc"], "nearest_dopant_A": 2.0}], "effective_polar_frequency_11_33_per_cm": [618, 502], "ions'_part_of_the_permittivity_33": {"linear": 7.25, "between fields of ±1 MV/cm": 7.24}, "with_the_ions_clamped": {"e33_C_per_m2": -0.48, "C33_GPa": 380}, "ions'_part_of_e33_C_per_m2": {"linear": 2.78, "between strains of ±0.5%": 2.78}}}}, "changes": {"from": "AlN with Sc on 25% of the cation sites, stress-free", "the wurtzite phase's static permittivity along c": {"r²SCAN+rVV10": 0.26, "r²SCAN": 0.27, "PBEsol": 0.29, "LDA": 0.29, "HSE06": 0.27, "methods_agree_on_the_sign": "yes"}, "the wurtzite phase's e33, in C/m²": {"r²SCAN+rVV10": 0.05, "r²SCAN": 0.06, "PBEsol": 0.05, "LDA": 0.05, "HSE06": 0.04, "methods_agree_on_the_sign": "yes"}, "the wurtzite phase's d33 with its plane clamped, in pm/V": {"r²SCAN+rVV10": 0.47, "r²SCAN": 0.52, "PBEsol": 0.57, "LDA": 0.53, "HSE06": 0.48, "methods_agree_on_the_sign": "yes"}, "the wurtzite phase's thickness coupling kt², in %": {"r²SCAN+rVV10": 0.7, "r²SCAN": 0.8, "PBEsol": 0.8, "LDA": 0.7, "HSE06": 0.6, "methods_agree_on_the_sign": "yes"}, "the wurtzite phase's C33, in GPa": {"r²SCAN+rVV10": -7, "r²SCAN": -9, "PBEsol": -7, "LDA": -7, "HSE06": -7, "methods_agree_on_the_sign": "yes"}}, "r²SCAN+rVV10_structure_of_the_wurtzite_phase": {"cell_A": [[9.692, 0.0, 0.0], [0.0, 11.191, 0.0], [0.0, 0.0, 10.025]], "fractional_positions": {"Al": "0.9977 0.0062 0.0007; 0.1623 0.2508 0.0025; 0.9989 0.1633 0.2510; 0.1611 0.4055 0.2491; 0.9931 0.0006 0.5013; 0.1540 0.2525 0.5014; 0.9949 0.1686 0.7518; 0.1589 0.4135 0.7537; 0.9983 0.4928 0.9954; 0.1598 0.9278 0.2567; 0.9949 0.4964 0.5120; 0.1563 0.7527 0.5176; 0.9890 0.6621 0.7466; 0.1595 0.9238 0.7491; 0.3324 0.1736 0.2632; 0.5040 0.4113 0.2576; 0.5100 0.2491 0.4995; 0.3317 0.4941 0.0077; 0.5032 0.7484 0.9974; 0.5075 0.9222 0.2588; 0.5101 0.7512 0.5048; 0.5050 0.9129 0.7457; 0.8357 0.2477 0.9998; 0.6687 0.1628 0.2584; 0.6744 0.9983 0.5047; 0.8348 0.2491 0.5045; 0.6757 0.1639 0.7472; 0.8352 0.4141 0.7542; 0.6659 0.5018 0.9976; 0.8330 0.7513 0.9964; 0.8324 0.9224 0.2538; 0.6775 0.5020 0.5056; 0.8336 0.7505 0.5099; 0.6751 0.6698 0.7540; 0.8396 0.9169 0.7491", "Sc": "0.1567 0.7545 0.9747; 0.3326 0.0013 0.0065; 0.5043 0.2541 0.0015; 0.3329 0.9946 0.4840; 0.3292 0.1655 0.7352; 0.5047 0.4180 0.7389; 0.3336 0.6744 0.2391; 0.3264 0.4969 0.4834; 0.3363 0.6656 0.7449; 0.6733 0.9948 0.9941; 0.8338 0.4089 0.2443; 0.6671 0.6721 0.2428", "Ca": "0.0049 0.6694 0.2522", "N": "0.9993 0.0022 0.1926; 0.1662 0.2425 0.1949; 0.9964 0.1634 0.4416; 0.1444 0.4099 0.4373; 0.9980 0.0056 0.6902; 0.1469 0.2554 0.6891; 0.9990 0.1696 0.9431; 0.1676 0.4143 0.9439; 0.0110 0.4824 0.1787; 0.9982 0.6628 0.4786; 0.1447 0.9079 0.4422; 0.9978 0.4961 0.7026; 0.1513 0.7570 0.7131; 0.9829 0.6547 0.9411; 0.1554 0.9327 0.9357; 0.3336 0.0052 0.2274; 0.5020 0.2463 0.2125; 0.3306 0.1835 0.4558; 0.5186 0.4137 0.4502; 0.3332 0.9831 0.6929; 0.5164 0.2409 0.6884; 0.3241 0.1743 0.9436; 0.4986 0.4294 0.9451; 0.3324 0.4851 0.2066; 0.4978 0.7691 0.1852; 0.3302 0.6857 0.4559; 0.5201 0.9108 0.4458; 0.3167 0.4914 0.6878; 0.5175 0.7513 0.6923; 0.3400 0.6585 0.9613; 0.4982 0.9048 0.9331; 0.6662 0.0037 0.2032; 0.8323 0.2315 0.1892; 0.6725 0.1630 0.4483; 0.8346 0.4141 0.4543; 0.6723 0.9982 0.6974; 0.8344 0.2502 0.6939; 0.6794 0.1697 0.9345; 0.8296 0.4125 0.9468; 0.6540 0.4944 0.1854; 0.8261 0.7717 0.1802; 0.6717 0.6655 0.4516; 0.8344 0.9148 0.4460; 0.6850 0.5093 0.6952; 0.8326 0.7544 0.6987; 0.6680 0.6674 0.9466; 0.8516 0.9114 0.9357", "O": "0.1772 0.7819 0.1800"}}, "run_times": ["one phase's search with PET-MAD, and its r²SCAN+rVV10 relaxations in our DFT code, 2 runs (96 atoms): 257 to 1,196 s each on 8 vCPUs (Intel Xeon).", "r²SCAN+rVV10 relaxations and responses to fields and strains, for 1 phase, in our DFT code (96 atoms): 1,307 s on 16 vCPUs (Intel Xeon).", "the phases relaxed again in r²SCAN, in our DFT code, with steps from PET-MAD (96 atoms): 28 s on 8 vCPUs (AMD EPYC).", "r²SCAN relaxations and responses to fields and strains, for 1 phase, in our DFT code (96 atoms): 455 s on 16 vCPUs (AMD EPYC).", "the phases relaxed again in PBEsol, in our DFT code, with steps from PET-MAD (96 atoms): 24 s on 8 vCPUs (AMD EPYC).", "PBEsol relaxations and responses to fields and strains, for 1 phase, in our DFT code (96 atoms): 544 s on 16 vCPUs (Intel Xeon).", "the phases relaxed again in LDA, in our DFT code, with steps from PET-MAD (96 atoms): 97 s on 8 vCPUs (Intel Xeon).", "LDA relaxations and responses to fields and strains, for 1 phase, in our DFT code (96 atoms): 263 s on 16 vCPUs (AMD EPYC).", "HSE06 relaxations and responses to fields and strains, for 1 phase, in our DFT code (96 atoms): 4,494 s on 16 vCPUs (AMD EPYC)."]}